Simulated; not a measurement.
{"formula": "Cd2ScPaO6", "space_group": "R3", "property": "effective masses", "method": {"name": "r²SCAN without spin–orbit coupling or phonons, as the bare bands' conductivity masses, averaged over each edge's carriers at 300 K", "program": "The DFT code and BoltzTraP2 26.3.1"}, "notes": ["A carrier's mass is the harmonic mean over directions.", "The distance to the next band is the least at one k-point, among the states within 0.1 eV of the edge.", "In reality an actinide's 5f bands are much changed by spin–orbit coupling and by correlation, which are left out, so the figures for any edge that is made of them are only a rough guide.", "Coordinates of k are in the reciprocal axes of the conventional cell.", "The remaining notes are on the crystal's structure and ground state.", "Few compounds of Pa have been made, so a missing competing phase is likelier than usual.", "Where empty 5f levels set the gap, that in r²SCAN can be far narrower than a hybrid functional's, and we haven't tested it against measurement."], "caution": "Some of these results are doubtful; see the notes after them.", "values": {"electron_mass_mₑ": 0.54, "electron_masses_by_direction_mₑ": {"in the ab plane": 0.52, "along c": 0.57}, "electron_density_of_states_mass_mₑ": 0.53, "effective_density_of_conduction_states_at_300_K_per_cm3": 9.7e+18, "conduction_bottom_at": "Γ", "distance_to_the_next_conduction_band_eV": 0.31, "hole_mass_mₑ": 4.3, "hole_masses_by_direction_mₑ": {"in the ab plane": 5.1, "along c": 3.3}, "hole_density_of_states_mass_mₑ": 12, "effective_density_of_valence_states_at_300_K_per_cm3": 1e+21, "valence_top_at": "zone-boundary point k = (0.5, 0, 0.5)", "distance_to_the_next_valence_band_eV": 0.08}, "structure": {"cell": {"a": 5.637, "c": 14.814}, "sites": [["Cd", "3a", 0, 0, 0], ["Cd", "3a", 0, 0, 0.5003], ["Sc", "3a", 0, 0, 0.2207], ["Pa", "3a", 0, 0, 0.7204], ["O", "9b", 0.0532, 0.3446, 0.2926], ["O", "9b", 0.0568, 0.7005, 0.7946]], "relaxed_in": "r²SCAN", "starting_structure": "a calculated one from the Alexandria database"}, "ground_state": {"method": "r²SCAN", "program": "dft", "energy_above_hull_meV_per_atom": 51, "magnetic_order": "none"}, "notes_on_the_results": {"on_the_method": {"known_error": "We have no test on bands as narrow as its holes', whose masses depend strongly on the functional, and whose real carriers often hop as small polarons."}}, "run_times": {"this_property": ["r²SCAN single point with band energies (10 atoms, 4×4×4 k-mesh, bands at 74 k-points): 21 s on 4 vCPUs (Intel Xeon).", "r²SCAN single point with band energies, 4 runs (10 atoms, 4×4×4 k-mesh): from 7 s (bands at 320 k-points) to 29 s (bands at 268 k-points) on 16 vCPUs, summing to 72 s.", "BoltzTraP2, band interpolation and Boltzmann transport (10 atoms, 5 bands, 598 irreducible k-points): 11 s on 4 vCPUs (AMD EPYC).", "Together these used 21 vCPU-minutes."]}}